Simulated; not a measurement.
{"formula": "FeVTe3", "space_group": "P2_1/m", "property": "orbital make-up of the electronic states", "method": {"name": "r²SCAN+rVV10, with Löwdin's projections of the states", "program": "our DFT code", "known_error": "In our tests on 61 crystals, our DFT code and VASP agreed within 0.05 eV on a centre and 1 point on a share nine times in ten, but another choice of orbitals often changes a share by 10 to 60% of itself, and typically moves a centre by 0.1 eV, or by 0.3 for an early metal's d and 0.7 for a metal's p."}, "notes": ["Our DFT code projects the states on free atoms' orbitals, made orthogonal by Löwdin's method, and our own script averages over energy, so counts and shares are approximate.", "A shell's centre is the mean energy of the middle 80% of its filled states, over all its element's atoms, and its marks are the means around their 10% and 90% points. Its count includes its share of the bonds, so a formally empty shell has one too.", "Energies are from the Fermi level, and states are counted down to −12 eV, or −17 for V 3d, Te 5s and Te 5p. A shell may have gaps between its marks, so its centre is a mean and needn't be a level. Weight in a distant band can pull a mark far out, and the centre too.", "Densities of states are of both spins, and are converged to about 5%, except beside narrow peaks and in dips. Those at the Fermi level are averaged over about 0.1 eV, so beside a steep edge they take in its tail.", "The rest of the states lies in shells that aren't named, such as most elements' outer s, or in no orbital, as between the atoms. Most metals' empty p shells aren't projected on, so their neighbours' counts and shares take in part of that weight.", "These states are calculated without spin–orbit coupling, which would split Te 5p.", "The remaining notes are on the crystal's structure and ground state.", "r²SCAN+rVV10 can give a metal moments that are too large, or that the real one lacks, and can choose the wrong order."], "caution": "The crystal's structure or ground state is in some doubt; see the notes after the results.", "structure": {"cell": {"a": 7.577, "b": 3.665, "c": 10.284, "beta": 115.09}, "sites": [["Fe", "2e", 0.0417, 0.25, 0.4079], ["V", "2e", 0.9601, 0.25, 0.8078], ["Te", "2e", 0.2268, 0.25, 0.6851], ["Te", "2e", 0.3185, 0.25, 0.3357], ["Te", "2e", 0.7922, 0.25, -0.0001]], "relaxed_in": "r²SCAN+rVV10", "starting_structure": "a calculated one from the Alexandria database"}, "values": {"filled_shells": {"Fe 3d": {"electrons_per_atom": 6.6, "centre_eV": -3.46, "lower_mark_eV": -5.0, "upper_mark_eV": -1.1}, "V 3d": {"electrons_per_atom": 3.9, "centre_eV": -1.84, "lower_mark_eV": -4.4, "upper_mark_eV": -0.7}, "Te 5s": {"electrons_per_atom": 1.9, "centre_eV": -11.38, "lower_mark_eV": -12.4, "upper_mark_eV": -7.6}, "Te 5p": {"electrons_per_atom": 4.4, "centre_eV": -2.97, "lower_mark_eV": -5.2, "upper_mark_eV": -0.9}}, "states_at_the_fermi_level_per_eV_per_atom": 0.18, "mean_states_per_eV_per_atom_in_ranges_from_the_fermi_level": {"−1.5 to 0 eV": 0.75, "−0.3 to 0 eV": 0.21, "0 to 0.3 eV": 0.47, "0 to 1.5 eV": 0.79}, "shares_at_the_fermi_level_percent": {"Te 5p": 38, "V 3d": 36, "Fe 3d": 22, "the rest": 3}, "states_at_the_fermi_level_per_eV_per_atom_of_its_element": {"Fe 3d": 0.2, "V 3d": 0.33, "Te 5s": 0.001, "Te 5p": 0.11}}, "ground_state": {"method": "r²SCAN+rVV10", "program": "our DFT code", "energy_above_hull_meV_per_atom": 65, "magnetic_order": "antiferromagnetic"}, "notes_on_the_results": {"notes": ["Within 1.5 eV of the Fermi level the density of states, per eV and atom and averaged over about 0.1 eV, is highest (1.36) at −1.05 eV. Within 1.5 eV of the Fermi level it is lowest (0.18) at −0.05 eV.", "The remaining notes are on the crystal's structure and ground state.", "The ground state's bands, in r²SCAN+rVV10, touch or overlap only slightly, and that functional can close a real gap."]}, "run_times": {"this_property": ["Our DFT code, r²SCAN+rVV10 single point with density of states (20 atoms, 150 k-points, 648-point k-mesh for the density of states, spin-polarised): 7.5 min on 16 vCPUs (AMD EPYC)."]}}